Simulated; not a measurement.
{"formula": "Ta2Nb5Cr", "space_group": "Pbam", "property": "magnetic ground state among collinear orders", "method": {"name": "r²SCAN", "program": "dft", "known_error": "On metals of V to Ni other than oxides and halides in our tests, it told rightly whether a magnet has a net moment or is an antiferromagnet in 82 of 96, made strong magnets' net moments 14% too large on average, and gave moments to 13 of 22 that have no magnetic order. Its competing phases and elements may have used any of our builds. Put on one zero, their energies agreed within 0.13 meV per atom in nine of ten, but about one magnetic run in fifty ended in another state."}, "notes": ["The moments are spins alone, and a site's is that within a sphere whose radius is about 0.4 of its atom's shortest bond.", "A label such as Nb3 counts that element's sites, in the structure's order.", "The values with spin–orbit coupling rest on a further run, with no atom moved and the spins started along c. All the others leave it out.", "r²SCAN puts the magnetic metals Cr, Fe and Co too low in energy beside many of their compounds, so one that has been made can seem unstable, most of all where that element is among its competing phases.", "Plain r²SCAN's moments in the antiferromagnetic metals that we tested were about right where the measured ones are large, but 1 to 2 μB too high where those are about 2 μB or less. Plain r²SCAN also gives moments, small or large, to many metals that have no magnetic order."], "caution": "Some of these results are doubtful; see the notes after them.", "structure": {"cell": {"a": 6.538, "b": 13.049, "c": 3.295}, "sites": [["Ta", "4g", 0.2467, 0.376, 0], ["Nb", "2b", 0, 0, 0.5], ["Nb", "4g", 0.2435, 0.125, 0], ["Nb", "4h", 0.0067, 0.7458, 0.5], ["Cr", "2d", 0, 0.5, 0.5]], "relaxed_in": "r²SCAN", "starting_structure": "a calculated one from the Alexandria database"}, "values": {"magnetic_order": "antiferromagnetic", "kind_of_order_is_decided_in_this_method": true, "net_moment_μB_per_formula_unit": 0.0, "site_moments_μB": {"Nb3": [0.05, -0.05], "Cr": [2.84, -2.84]}, "with_spin_orbit": {"sizes_of_spin_moments_μB": {"Cr": 2.83}}, "without_it_on_the_same_k_points": {"sizes_of_spin_moments_μB": {"Cr": 2.84}}, "list_of_orders": [{"order": "spins opposed in none of the Cr–Cr pairs at 3.27 Å, half at 6.53 Å and 3/4 at 7.30 Å (2.1 μB on Cr)", "energy_meV_per_magnetic_atom": -23}, {"order": "the ground state's order (spins opposed in all of the Cr–Cr pairs at 3.27 Å, half at 6.53 Å and 1/4 at 7.30 Å)", "energy_meV_per_magnetic_atom": -7.5}, {"order": "spins opposed in none of the Cr–Cr pairs at 3.27 Å, none at 6.53 Å and 1/4 at 7.30 Å (2.0 μB on Cr)", "energy_meV_per_magnetic_atom": -6.1}, {"order": "spins opposed in none of the Cr–Cr pairs at 3.27 Å, none at 6.53 Å and half at 7.30 Å (2.0 μB on Cr)", "energy_meV_per_magnetic_atom": -5.1}, {"order": "parallel spins (2.1 μB on Cr)", "energy_meV_per_magnetic_atom": 0}]}, "ground_state": {"method": "r²SCAN", "program": "dft", "energy_above_hull_meV_per_atom": 65}, "notes_on_the_results": {"notes": ["By their coarse meshes of k-points, the list's energies can be several meV off.", "Spins are opposed in all of the Cr–Cr pairs at 3.30 Å. The spins form (101) layers 1.5 Å apart, two up and two down.", "This is the lowest state found from 16 collinear starts. The list's distances and energies, per Cr, are from rougher runs with fewer k-points, on the structure relaxed from parallel spins. With the two compared states relaxed and with the full k-points, this state lies 42 meV per Cr below parallel spins. The order that is lowest in the list ends 18.0 meV per Cr above this one. The list leaves out further states, from −4.5 up.", "In its magnetic order, a distortion shifts atoms by up to 0.01 Å, which is averaged out in the structure that is given."]}}